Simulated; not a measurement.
{"formula": "BaMgSn", "space_group": "Pnma", "property": "band gap", "method": {"name": "HSE06, without phonons or spin–orbit coupling, but for the values that name the coupling", "program": "dft", "known_error": "In our tests on 27 semiconductors to which it gave under 1 eV, HSE06 missed the measured gap by 0.2 eV on average."}, "notes": ["HSE06's band edges were sought on its k-mesh, at points where the ground state's bands lie at or near their edges, and where its own levels pointed to a narrower gap. So a place that symmetry doesn't fix is usually taken from those bands, and is only rough.", "The change that spin–orbit coupling makes to the gap is from HSE06 made self-consistent with it.", "The gap with the coupling is the one to compare with measurement.", "In our tests on 16 gaps under 4 eV, HSE06 with the coupling was 0.2 eV narrower than measured on average, and it can be 1 eV narrower in an ionic crystal.", "Coordinates of k are in the reciprocal axes of the conventional cell.", "The remaining notes are on the crystal's structure and ground state.", "The ground state's two gaps alone don't show whether spin–orbit coupling has inverted the bands."], "caution": "Some of these results are doubtful; see the notes after them.", "values": {"band_gap_eV": 0.21, "gap_type": "indirect", "valence_top_at": "Γ", "conduction_bottom_at": "near k = (0.17, 0, 0)", "least_direct_gap_eV": 0.29, "least_direct_gap_at": "near k = (0.12, 0, 0)", "band_gap_with_spin_orbit_eV": 0.09, "least_direct_gap_with_spin_orbit_eV": 0.18}, "structure": {"cell": {"a": 8.607, "b": 5.102, "c": 8.881}, "sites": [["Ba", "4c", 0.0056, 0.25, 0.1912], ["Mg", "4c", 0.1513, 0.25, 0.5733], ["Sn", "4c", 0.2937, 0.25, 0.898]], "relaxed_in": "r²SCAN", "starting_structure": "a calculated one from the Open Quantum Materials Database"}, "ground_state": {"method": "r²SCAN", "program": "dft", "energy_above_hull_meV_per_atom": 27, "band_gap_eV": 0.2, "band_gap_with_spin_orbit_eV": 0.08, "magnetic_order": "none"}, "notes_on_the_results": {"notes": ["At their nearest, the two edges' k-points lie 0.12 Å⁻¹ apart.", "In so narrow a gap the coupling may have inverted the bands, which this calculation doesn't check.", "The remaining notes are on the crystal's structure and ground state.", "The crystal lies 27 meV per atom above another structure of this formula, in space group P4/nmm."]}, "run_times": {"this_property": ["HSE06 single point with band energies, 16 runs (12 atoms): from 14 s (8 k-points, bands at 4 k-points) to 44 s (54 k-points, bands at 9 k-points) on 16 vCPUs, summing to 8.1 min.", "HSE06+SOC single point with band energies, 4 runs (12 atoms, 45 k-points): from 2.2 min (bands at 2 k-points) to 3.4 min (bands at 12 k-points) on 32 vCPUs (AMD EPYC), summing to 12 min.", "Together these used 8.5 vCPU-hours."]}}